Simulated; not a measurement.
{"subject": "Diffusion of one Pt adatom at an A step (with a square microfacet) of Hf(0001)", "series": ["Adatoms at an A step (with a square microfacet) of Hf(0001), in which the adatom changes", "Pt adatoms at an A step (with a square microfacet) of metals' close-packed faces, in which the substrate's metal changes"], "substrate": "The cell has Hf₁₀₈ and one adatom, in 9.48 × 22.45 Å at 90°, and is 25.9 Å high. It was cut from the hcp crystal (a = 3.160 Å in PBEsol, and r²SCAN+rVV10's c/a of 1.577), with close-packed rows along x, and its lowest 54 atoms are held. The slab is the vicinal (1 0 -1 8) face, whose straight steps have no kinks and lie only four or five rows apart. The clean slab was relaxed in each semilocal method, also from one random shake, which found nothing lower by over 0.02 eV. No other reconstruction was tried, whatever the real face does.", "method": {"PBEsol": "Plane-wave PAW in the DFT code, with a cutoff of 420 eV (the middle of a smooth one), 4 × 2 k-points shifted off Γ, Gaussian smearing of 0.15 eV extrapolated to zero, and a dipole correction. Sites and saddles were run without spin, unless a test of each found a lower magnetic state. Each site and saddle is converged to 0.03 eV/Å on DFT's own forces, and each saddle's DFT curvature along its path is negative or nearly zero, unless a doubt says otherwise. Forces had an SCF tolerance of 1e-6 eV an atom, which is looser than the default. Each energy had the default, and the program's search for lower electronic states. In a magnetic slab that search keeps the order of the slab's moments.", "r²SCAN+rVV10": "Converged in the same way at its own lattice constant (+0.8%), with a cutoff of 570 eV. Its points began at PBEsol's, and it had no search of its own for other sites or paths.", "RPBE": "Converged in the same way at its own lattice constant (+2.3%), with a cutoff of 420 eV. Its points began at PBEsol's, and it had no search of its own for other sites or paths.", "search": "The learned potential PET-MAD-S v1.6.0 and then PET-OMAD-S v1.0.0, corrected to this case's 41 PBEsol points, proposed the structures. From 21 unlike places it found 7 sites and traced 6 paths between sites, and 3 exchanges with one surface atom, of which DFT followed the lowest if it came within about 0.6 eV of the hops. Every energy here is DFT's, but which sites a saddle joins, and the stability of each point in other directions, rest on that corrected potential.", "left_out": "The energies have no zero-point or thermal part, and no spin–orbit coupling. The cell is neutral, and the surface has no defects but those named."}, "known_errors": ["Against 5 measured barriers along steps, r²SCAN+rVV10's median error is 35% (0.27 eV), and against 10 measured Ehrlich–Schwoebel barriers it is 0.15 eV (120% of their mean size), with 0.68 eV the worst. PBEsol's are 39% and 136%, and RPBE's 30% and 98%. Always guessing the median measured value would err by 18% and 0.05 eV (44%), so both miss our marks. It was noticed afterwards that one measured descent probably counts from a trap at the step's brink. Counted so, r²SCAN+rVV10's median error falls to 0.10 eV (85%), which still misses. Real steps have kinks, at which descent can be easier. On flat faces, mostly of metals, r²SCAN+rVV10's barriers have a median error of 26% against 87 measurements, which misses our mark of 20%.", "Against 26 measured adsorption energies of metal atoms, nearly all on metals, r²SCAN+rVV10's median error is 26% (0.53 eV; always guessing the measured median gives 15%), and it binds too strongly in 21. That misses our mark of 10%.", "A harder search from other starts, begun on another potential, was made for 7 random cases of this sort (1 slower one had not ended, and may do worse). It changed none of 27 barriers by over 0.03 eV, and 1 more had a value in only one of the searches. Rearranged structures are only met by chance, and it met one over 0.1 eV below the usual search's lowest in none of those cases.", "In 4 random cases at steps, one more layer with a finer k-mesh and more vacuum changed barriers by a mean of 0.02 eV (4% of their mean size) and at most 0.05 eV, and adsorption energies by a mean of 0.01 eV (1% or less of their mean size) and at most 0.01 eV. It changed one case's Ehrlich–Schwoebel barriers by more, from +0.09 to -0.06 eV by a hop, and from -0.07 to -0.16 by exchange. Wider terraces weren't tried. "], "meanings": "An adsorption energy is from the clean slab and the free atom, and is negative where the atom binds. The terrace's hop runs along the step, between the first and second rows behind the edge's own. A barrier for descending counts from the lowest site at the brink, or from the terrace's if the brink has none. An Ehrlich–Schwoebel barrier is the descent's saddle less that of the terrace's hop. In an exchange the adatom takes the place of an atom of the edge, and pushes it out to the step's foot. Exchange on the terrace and along the foot isn't covered, though on some (100) faces it is the terrace's easier move.", "doubts": ["Some of these results are doubtful; see the notes after them."], "energies_eV": {"barrier for hopping on the terrace": {"PBEsol": 0.426, "r²SCAN+rVV10": 0.415, "RPBE": 0.415}, "barrier for hopping along the step's foot": {"PBEsol": 0.69, "r²SCAN+rVV10": 0.767, "RPBE": 0.668}, "barrier for descending by a hop": {"PBEsol": 1.366, "r²SCAN+rVV10": 1.366, "RPBE": 1.137}, "Ehrlich–Schwoebel barrier, by a hop": {"PBEsol": 1.062, "r²SCAN+rVV10": 0.977, "RPBE": 0.827}, "barrier for descending by exchange": {"PBEsol": 0.775, "r²SCAN+rVV10": 0.891, "RPBE": 1.01}, "Ehrlich–Schwoebel barrier, by exchange": {"PBEsol": 0.471, "r²SCAN+rVV10": 0.502, "RPBE": 0.7}, "energy at the step's foot, from the terrace": {"PBEsol": -0.564, "r²SCAN+rVV10": -0.673, "RPBE": -0.365}, "adsorption energy at the step's foot": {"PBEsol": -8.604, "r²SCAN+rVV10": -8.508, "RPBE": -7.273}}, "agreement_between_methods": ["The barrier for hopping along the step's foot spans 0.099 eV among these 3 methods, or 14% of their mean size.", "The adsorption energy at the step's foot spans 1.331 eV among these 3 methods, or 16% of their mean size.", "Of descent by a hop and descent by exchange, descent by exchange is lower in PBEsol, r²SCAN+rVV10 and RPBE.", "They agree on the sign of each energy that more than one of them gives."], "rates_per_second": {"about": "At 25, 100, 250 and 400 °C, for crossing one copy of that saddle from the site that its barrier counts from, by transition-state theory with no tunnelling or recrossing. Every method takes PBEsol's prefactors, which treat the adatom alone, on a held slab, as a quantum harmonic oscillator. The prefactors haven't been checked against measurements, and an error of 0.1 eV in a barrier changes a rate 49-fold at 25 °C and 5.6-fold at 400 °C.", "hopping on the terrace": {"prefactor": "2.2e12, 2.2e12, 2.2e12, 2.2e12 (from vibrations of 2.3, 2.4 and 4.3 THz at the site, and 2.7 and 4.1 THz across the saddle)", "PBEsol": "1.4e5, 3.8e6, 1.7e8, 1.4e9", "r²SCAN+rVV10": "2.1e5, 5.4e6, 2.2e8, 1.7e9", "RPBE": "2.1e5, 5.4e6, 2.2e8, 1.7e9", "fastest_over_slowest": "1.5, 1.4, 1.3, 1.2"}, "hopping along the step's foot": {"prefactor": "2.3e12, 2.3e12, 2.3e12, 2.3e12 (from vibrations of 2.5, 2.8 and 3.3 THz at the site, and 2.5 and 4.0 THz across the saddle)", "PBEsol": "5.1e0, 1.1e3, 5.2e5, 1.6e7", "r²SCAN+rVV10": "2.5e-1, 1.0e2, 9.5e4, 4.2e6", "RPBE": "1.2e1, 2.2e3, 8.5e5, 2.3e7", "fastest_over_slowest": "47, 22, 9, 5.5"}, "descending by a hop": {"prefactor": "2.2e12, 2.2e12, 2.2e12, 2.2e12 (from vibrations of 2.3, 2.4 and 4.4 THz at the site, and 2.6 and 4.3 THz across the saddle)", "PBEsol": "1.8e-11, 7.7e-7, 1.5e-1, 1.3e2", "r²SCAN+rVV10": "1.8e-11, 7.7e-7, 1.5e-1, 1.3e2", "RPBE": "1.3e-7, 9.6e-4, 2.4e1, 6.7e3", "fastest_over_slowest": "7.4e3, 1.2e3, 1.6e2, 52"}, "descending by exchange": {"prefactor": "2.2e12, 2.2e12, 2.2e12, 2.2e12 (assumed to be that for hopping on the terrace, so these rates may be tenfold off or more)", "PBEsol": "1.7e-1, 7.4e1, 7.4e4, 3.4e6", "r²SCAN+rVV10": "1.9e-3, 2.0e0, 5.7e3, 4.6e5", "RPBE": "1.8e-5, 5.0e-2, 4.0e2, 5.9e4", "fastest_over_slowest": "9.4e3, 1.5e3, 1.8e2, 57"}}, "sites_and_saddles_in_PBEsol": {"terrace site": {"nearest_neighbours_A": "2 Hf at 2.57, 1 Hf at 2.59", "distance_beyond_the_edge's_row_A": -4.43, "height_over_the_edge's_row_A": 1.91, "most_displaced_atom_of_the_slab": "Hf, by 0.06 Å", "adatom's_Hirshfeld_moment_muB": 0.0, "change_in_the_work_function_eV": -0.01, "atoms_around_the_adatom_A": "Pt 0.00 0.00 0.00; Hf -1.59 -0.51 -1.95; Hf 1.59 -0.51 -1.95; Hf 0.00 2.20 -1.35; Hf 0.00 -3.19 -2.50; Hf -3.15 2.25 -1.38; Hf 3.16 2.25 -1.38"}, "saddle on the terrace": {"energy_over_the_terrace_site_eV": 0.426, "nearest_neighbours_A": "1 Hf at 2.53, 1 Hf at 2.55, 1 Hf at 2.76", "distance_beyond_the_edge's_row_A": -3.74, "height_over_the_edge's_row_A": 1.88, "most_displaced_atom_of_the_slab": "Hf, by 0.21 Å", "adatom's_Hirshfeld_moment_muB": 0.0, "change_in_the_work_function_eV": 0.0, "adatom's_rough_share_of_the_motion_along_the_path": 0.77, "atoms_around_the_adatom_A": "Pt 0.00 0.00 0.00; Hf -0.48 -1.21 -2.17; Hf 1.21 1.65 -1.52; Hf -1.86 1.51 -1.39; Hf 2.68 -1.17 -2.03; Hf -0.40 1.14 -4.06; Hf -0.39 4.14 -0.99"}, "site at the brink": {"energy_over_the_terrace_site_eV": 0.122, "nearest_neighbours_A": "1 Hf at 2.54, 2 Hf at 2.58", "distance_beyond_the_edge's_row_A": -1.6, "height_over_the_edge's_row_A": 1.86, "most_displaced_atom_of_the_slab": "Hf, by 0.14 Å", "adatom's_Hirshfeld_moment_muB": 0.0, "change_in_the_work_function_eV": 0.04, "atoms_around_the_adatom_A": "Pt 0.00 0.00 0.00; Hf 0.00 2.11 -1.41; Hf 1.59 -0.56 -1.96; Hf -1.59 -0.56 -1.96; Hf 3.17 1.97 -1.42; Hf -3.18 1.97 -1.42; Hf 0.00 -3.28 -2.54"}, "saddle of the descent by a hop": {"energy_over_the_terrace_site_eV": 1.488, "nearest_neighbours_A": "2 Hf at 2.50", "distance_beyond_the_edge's_row_A": 1.29, "height_over_the_edge's_row_A": 1.57, "most_displaced_atom_of_the_slab": "Hf, by 0.09 Å", "adatom's_Hirshfeld_moment_muB": 0.0, "change_in_the_work_function_eV": 0.16, "adatom's_rough_share_of_the_motion_along_the_path": 0.92, "atoms_around_the_adatom_A": "Pt 0.00 0.00 0.00; Hf 1.56 -0.86 -1.75; Hf -1.56 -0.86 -1.75; Hf 0.00 -3.45 -2.35; Hf 1.58 1.54 -3.70; Hf -1.58 1.54 -3.70"}, "saddle of the descent by exchange": {"energy_over_the_terrace_site_eV": 0.897, "nearest_neighbours_A": "2 Hf at 2.56, 1 Hf at 2.66, 1 Hf at 2.80, 1 Hf at 2.97", "distance_beyond_the_edge's_row_A": -0.67, "height_over_the_edge's_row_A": 0.89, "most_displaced_atom_of_the_slab": "Hf, by 1.37 Å, with its neighbours 1 Pt at 2.56, 1 Hf at 2.72, 1 Hf at 2.86, 1 Hf at 3.00, 1 Hf at 3.26 Å", "adatom's_Hirshfeld_moment_muB": 0.0, "change_in_the_work_function_eV": 0.09, "adatom's_rough_share_of_the_motion_along_the_path": 0.52, "atoms_around_the_adatom_A": "Pt 0.00 0.00 0.00; Hf -1.42 2.02 -0.69; Hf 1.03 -2.00 -1.24; Hf 2.49 0.77 -0.52; Hf -2.09 -1.43 -1.21; Hf 0.65 0.63 -2.83; Hf -2.39 0.73 -3.22; Hf -4.00 0.80 -0.69"}, "site at the step's foot": {"energy_over_the_terrace_site_eV": -0.564, "nearest_neighbours_A": "1 Hf at 2.61, 1 Hf at 2.62, 2 Hf at 2.71, 1 Hf at 3.09", "distance_beyond_the_edge's_row_A": 2.22, "height_over_the_edge's_row_A": -0.38, "most_displaced_atom_of_the_slab": "Hf, by 0.11 Å", "adatom's_Hirshfeld_moment_muB": 0.0, "change_in_the_work_function_eV": 0.07, "atoms_around_the_adatom_A": "Pt 0.00 0.00 0.00; Hf 1.63 0.21 -2.03; Hf -1.63 0.21 -2.03; Hf 1.59 -2.19 -0.06; Hf -1.59 -2.19 -0.06; Hf 0.00 2.80 -1.32; Hf 0.00 -2.48 -2.55"}, "saddle along the step's foot": {"energy_over_the_terrace_site_eV": 0.126, "nearest_neighbours_A": "1 Hf at 2.49, 1 Hf at 2.63, 1 Hf at 2.96", "distance_beyond_the_edge's_row_A": 3.12, "height_over_the_edge's_row_A": -0.57, "most_displaced_atom_of_the_slab": "Hf, by 0.28 Å", "adatom's_Hirshfeld_moment_muB": 0.0, "change_in_the_work_function_eV": 0.04, "adatom's_rough_share_of_the_motion_along_the_path": 0.95, "atoms_around_the_adatom_A": "Pt 0.00 0.00 0.00; Hf 0.73 -0.77 -2.25; Hf -0.99 2.00 -1.40; Hf 0.60 -2.90 -0.17; Hf -2.34 -0.72 -1.81; Hf 2.13 1.85 -1.30; Hf -2.50 -3.18 -0.10"}}, "clean_surface": {"work_function_eV": {"PBEsol": 4.02, "r²SCAN+rVV10": 4.0, "RPBE": 3.8}, "largest_Hirshfeld_moment_of_an_atom_muB": {"PBEsol": 0.0, "r²SCAN+rVV10": 0.83, "RPBE": 0.3}}, "free_atom": {"moment_muB": {"PBEsol": 2.0, "r²SCAN+rVV10": 2.0, "RPBE": 2.0}, "has_fractional_occupations_in": ["PBEsol"]}, "notes_on_the_results": {"doubts": ["For the terrace site and clean slab, the program warned in r²SCAN+rVV10 that a lower magnetic order may exist.", "For the site at the step's foot, the program warned in RPBE that it couldn't confirm the electronic state as the lowest.", "The clean slab is magnetic in r²SCAN+rVV10 (up to 0.83 μB on an atom) and RPBE (up to 0.30 μB on an atom), but not in PBEsol. That magnetism may be an error of the functional, which its values then carry."]}, "run_times": ["r²SCAN+rVV10 relaxation of a bulk metal in the DFT code (2 atoms): 16 s on 8 vCPUs (AMD EPYC).", "r²SCAN+rVV10 relaxation of a clean slab (108 atoms): 585 s on one H100.", "PBEsol relaxation of a bulk metal in the DFT code (2 atoms): 10 s on 8 vCPUs (AMD EPYC).", "PBEsol relaxation of a clean slab, 2 runs (108 atoms): 28 to 57 s each on one H100.", "search for sites and paths on the learned potential PET-MAD-S v1.6.0 (109 atoms): 418 s on 8 vCPUs (AMD EPYC).", "PBEsol single points that steer the search in the DFT code, 9 runs (109 atoms): 14 to 45 s each on one H100.", "search for sites and paths on the learned potential PET-OMAD-S v1.0.0, corrected to the DFT points so far, 5 runs (109 atoms): 286 to 384 s each on 8 vCPUs (AMD EPYC).", "PBEsol points that settle a minimum, and its search for lower states, in the DFT code, 4 runs (109 atoms): 70 to 96 s each on one H100.", "PBEsol points that settle a saddle, and its search for lower states, in the DFT code, 4 runs (109 atoms): 83 to 199 s each on one H100.", "PBEsol single point of a clean slab, with the search for lower states, in the DFT code (108 atoms): 55 s on one H100.", "PBEsol states of a free atom in the DFT code (1 atoms): 16 s on 8 vCPUs (AMD EPYC).", "PBEsol single points for the adatom's vibrations in the DFT code, 6 runs (109 atoms): 46 to 79 s each on one H100.", "r²SCAN+rVV10 single point of a clean slab, with the search for lower states, in the DFT code (108 atoms): 171 s on one H100.", "r²SCAN+rVV10 states of a free atom in the DFT code (1 atoms): 323 s on 8 vCPUs (AMD EPYC).", "r²SCAN+rVV10 points that settle a minimum, and its search for lower states, in the DFT code, 3 runs (109 atoms): 265 to 287 s each on one H100.", "r²SCAN+rVV10 points that settle a saddle, and its search for lower states, in the DFT code, 4 runs (109 atoms): 297 to 349 s each on one H100.", "RPBE relaxation of a bulk metal in the DFT code (2 atoms): 22 s on 8 vCPUs (AMD EPYC).", "RPBE relaxation of a clean slab, 2 runs (108 atoms): 113 to 248 s each on one H100.", "RPBE single point of a clean slab, with the search for lower states, in the DFT code (108 atoms): 318 s on one H100.", "RPBE states of a free atom in the DFT code (1 atoms): 24 s on 8 vCPUs (AMD EPYC).", "RPBE points that settle a minimum, and its search for lower states, in the DFT code, 3 runs (109 atoms): 160 to 418 s each on one H100.", "RPBE points that settle a saddle, and its search for lower states, in the DFT code, 4 runs (109 atoms): 289 to 879 s each on one H100."]}